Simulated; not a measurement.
{"formula": "Rb4Ce3ScTe8", "space_group": "R-3m", "property": "magnetic ground state among collinear orders", "method": {"name": "r²SCAN+rVV10", "program": "dft", "known_error": "On compounds of Ce, Yb and the actinides in our tests, it told rightly whether a magnet has a net moment or is an antiferromagnet in 29 of 41, and gave moments to 30 of 43 that have no magnetic order. Its competing phases and elements may have used any of our builds. Put on one zero, their energies agreed within 0.13 meV per atom in nine of ten, but about one magnetic run in fifty ended in another state."}, "notes": ["The moments are spins alone, and a site's is that within a sphere whose radius is about 0.4 of its atom's shortest bond.", "The values with spin–orbit coupling rest on a further run, with no atom moved and the spins started along c. All the others leave it out. A small change in Ce's spin doesn't show that the coupling matters little.", "r²SCAN leaves the 4f electron of trivalent Ce at the Fermi level, which can make an insulator a metal. A partly filled 4f shell has several states in r²SCAN, and a calculation can end in one that is up to 0.1 eV per atom above the lowest.", "The moment on Ce is the spin alone, without the orbital moment, which opposes the spin and is usually larger."], "caution": "Some of these results are doubtful; see the notes after them.", "values": {"magnetic_order": "antiferromagnetic", "kind_of_order_is_decided_in_this_method": false, "net_moment_μB_per_formula_unit": 0.0, "site_moments_μB": {"Ce": [1.04, -1.04]}, "with_spin_orbit": {"sizes_of_spin_moments_μB": {"Ce": 1.03}}, "without_it_on_the_same_k_points": {"sizes_of_spin_moments_μB": {"Ce": 1.04}}, "list_of_orders": [{"order": "the ground state's order (spins opposed in 2/3 of the Ce–Ce pairs at 4.58 Å and 1/3 at 8.82 Å)", "energy_meV_per_magnetic_atom": -108}, {"order": "spins opposed in 2/3 of the Ce–Ce pairs at 4.58 Å and 2/3 at 8.82 Å", "energy_meV_per_magnetic_atom": -0.2}, {"order": "parallel spins", "energy_meV_per_magnetic_atom": 0}, {"order": "spins opposed in none of the Ce–Ce pairs at 4.58 Å and all at 8.82 Å", "energy_meV_per_magnetic_atom": 30}]}, "structure": {"cell": {"a": 9.167, "c": 25.25}, "sites": [["Rb", "3a", 0, 0, 0], ["Rb", "9e", 0.5, 0, 0], ["Ce", "9d", 0.5, 0, 0.5], ["Sc", "3b", 0, 0, 0.5], ["Te", "6c", 0, 0, 0.237], ["Te", "18h", 0.1575, 0.8425, 0.5669]], "relaxed_in": "r²SCAN+rVV10", "starting_structure": "a calculated one from the Alexandria database"}, "ground_state": {"method": "r²SCAN+rVV10", "program": "dft", "energy_above_hull_meV_per_atom": 16}, "notes_on_the_results": {"notes": ["By their coarse meshes of k-points, the list's energies can be several meV off.", "The magnetic order is undecided, since the lowest states are too close to rank with confidence. One of them has a net moment of 3.0 μB per formula unit, and the values are for another. Spins are opposed in 2/3 of the Ce–Ce pairs at 4.58 Å. The spins form (110) layers 2.3 Å apart, two up and two down.", "This is the lowest state found from five collinear starts. The list's distances and energies, per Ce, are from rougher runs with fewer k-points, on the structure relaxed from parallel spins. With the full k-points, and relaxed only where that promised a gain, this state lies 0.9 meV per Ce below parallel spins. Relaxing this order promised next to no gain, so its structure is the one to which the parallel start relaxed. The list leaves out the state without moments, which lies at +676.", "The list's differences are far larger than the final runs', so its states probably have other fillings of the orbitals, and those differences aren't couplings of the spins.", "Beside the open 4f shell of trivalent Ce, the gap in r²SCAN+rVV10 usually opens at the 4f levels, and one of this size was typically a third of HSE06's in our tests."]}}